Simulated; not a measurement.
{"formula": "SrC2", "space_group": "I4/mmm", "property": "relaxed structure and ground state", "method": {"name": "r²SCAN", "program": "dft", "in_general": "The crystal is relaxed with density functional theory in a plane-wave PAW code, using r²SCAN, a meta-GGA functional, with spin. DFT starts from a learned potential's guess (PET-MAD or PET-OMat) where that lies near the starting structure, and from the starting structure too where the guess goes far. A few collinear magnetic orders are tried wherever a moment survives, and the relaxation keeps the starting symmetry unless such an order lowers it. All this is at 0 K, for perfectly ordered crystals, without zero-point energy, spin–orbit coupling, a Hubbard U or long-range dispersion forces."}, "values": {"volume_Å3_per_atom": 19.08, "density_g_per_cm3": 3.24, "formation_energy_eV_per_atom": -0.137, "cohesive_energy_eV_per_atom": 5.81, "band_gap_eV": 2.0, "least_direct_gap_eV": 2.8, "magnetic_order": "none"}, "structure": {"cell": {"a": 4.101, "c": 6.805}, "sites": [["Sr", "2a", 0, 0, 0], ["C", "4e", 0, 0, 0.408]], "relaxed_in": "r²SCAN", "starting_structure": "a calculated one from the Materials Project", "before_relaxation": {"space_group": "I4/mmm", "cell": {"a": 4.098, "c": 6.813}, "sites": [["Sr", "2a", 0, 0, 0], ["C", "4e", 0, 0, 0.4079]]}}, "notes_on_the_results": {"notes": ["Relaxed SrC₂: space group I4/mmm, 3 atoms in the primitive cell, 19.08 Å³ per atom, 3.24 g/cm³", "Neighbours: Sr has 10 C (2 at 2.78 and 8 at 2.97 Å). C has 1 C at 1.25 Å and 5 Sr (1 at 2.78 and 4 at 2.97 Å).", "Formation energy: −0.137 eV per atom, from fcc Sr (space group Fm-3m, ferromagnetic in r²SCAN, unlike the real metal; the moments lower it by about 8 meV per atom) and graphite (space group P6_3/mmc).", "Magnetism: no moments survive from a start with parallel spins.", "Band gap (r²SCAN): 2.00 eV, indirect, from a point near k = (0.02, 0, 0.8) to the zone-boundary point k = (0.5, 0.5, 0). The least direct gap is 2.80 eV, at the zone-boundary point k = (0.5, 0.5, 0). Here k is in the reciprocal axes of the conventional cell."]}, "run_times": {"this_calculation": ["r²SCAN single point, 2 runs (3 atoms): 4 s (144 k-points, spin-polarised) and 4 s (9×9×9 k-mesh) on 4 vCPUs (Intel Xeon).", "r²SCAN relaxation (3 atoms, 144 k-points, 5 steps): 4 s on 4 vCPUs (Intel Xeon).", "r²SCAN single point with band energies, 3 runs (3 atoms, 144 k-points): from 1 s (bands at 12 k-points) to 4 s (bands at 102 k-points) on 4 vCPUs, summing to 7 s.", "Together these used 76 vCPU-seconds."]}}